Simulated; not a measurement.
{"formula": "Ce3NiPt2Pb2Sn", "space_group": "Amm2", "property": "Bader charges", "method": {"name": "r²SCAN, with Bader's analysis of the density", "program": "our DFT code", "known_error": "In our tests on over 100 crystals, our DFT code's and VASP's mean charges of an element differed by 0.01 e in the median, and by about 0.3 e at most, in perchlorates, where our DFT code's match a calculation with all the electrons."}, "notes": ["A Bader charge is not an oxidation state: in a salt it's usually smaller, and in an alloy it also counts how the atoms share the space.", "Our own script averages the atoms' charges, and gives any maximum of the density on a bond between two like atoms of a non-metal or metalloid to those atoms.", "Electrons between the atoms, as in an electride, count as an atom's unless the density has a maximum there.", "The values leave out spin–orbit coupling.", "The remaining notes are on the crystal's structure and ground state.", "r²SCAN leaves the 4f electron of trivalent Ce at the Fermi level, which can make an insulator a metal. A partly filled 4f shell has several states in r²SCAN, and a calculation can end in one that is up to 0.1 eV per atom above the lowest.", "r²SCAN can give a metal moments that are too large, or that the real one lacks, and can choose the wrong order."], "structure": {"cell": {"a": 4.064, "b": 13.418, "c": 7.704}, "sites": [["Ce", "2a", 0, 0, 0], ["Ce", "4d", 0, 0.2048, 0.3781], ["Ni", "2a", 0, 0, 0.5669], ["Pt", "4e", 0.5, 0.1629, 0.0936], ["Pb", "4e", 0.5, 0.1219, 0.7061], ["Sn", "2b", 0.5, 0, 0.3416]], "relaxed_in": "r²SCAN", "starting_structure": "a calculated one from the Open Quantum Materials Database"}, "values": {"mean_charges_e": {"Ce": 1.48, "Ni": -0.53, "Pt": -1.53, "Pb": -0.36, "Sn": -0.14}, "mean_basin_volumes_Å3": {"Ce": 20.9, "Ni": 16.3, "Pt": 27.2, "Pb": 26.6, "Sn": 23.6}}, "ground_state": {"method": "r²SCAN", "program": "our DFT code", "energy_above_hull_meV_per_atom": 0, "magnetic_order": "ferromagnetic", "kind_of_order_is_decided_in_this_method": false}, "run_times": {"this_property": ["Our DFT code, r²SCAN single point with Bader charges (9 atoms, 480 k-points, spin-polarised): 9.2 min on 16 vCPUs (Intel Xeon)."]}}